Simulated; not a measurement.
{"formula": "Pb4HgBr8", "space_group": "C2/m", "property": "band gap", "method": {"name": "HSE06, without phonons or spin–orbit coupling, but for the values that name the coupling", "program": "dft", "known_error": "In our tests on ten halides of Tl or Pb, HSE06 without spin–orbit coupling missed the measured gap by 0.3 eV on average, either way."}, "notes": ["HSE06's band edges were sought on its k-mesh, at points where the ground state's bands lie at or near their edges, and where its own levels pointed to a narrower gap. So a place that symmetry doesn't fix is usually taken from those bands, and is only rough.", "The change that spin–orbit coupling makes to the gap is from HSE06 made self-consistent with it.", "In our tests on five halides of Tl or Pb, HSE06's gap with the coupling was 0.4 to 1.0 eV narrower than the measured one.", "Coordinates of k are in the reciprocal axes of the conventional cell."], "caution": "The crystal's structure or ground state is in some doubt; see the notes after the results.", "structure": {"cell": {"a": 23.296, "b": 4.452, "c": 14.242, "beta": 139.94}, "sites": [["Pb", "4i", 0.1454, 0, 0.4584], ["Pb", "4i", 0.3746, 0, 0.2058], ["Hg", "2a", 0, 0, 0], ["Br", "4i", 0.0482, 0, 0.8185], ["Br", "4i", 0.2503, 0, 0.8848], ["Br", "4i", 0.3521, 0, 0.6803], ["Br", "4i", 0.4065, 0, 0.4679]], "relaxed_in": "r²SCAN+rVV10", "starting_structure": "a calculated one from the Alexandria database"}, "values": {"band_gap_eV": 2.39, "gap_type": "indirect", "valence_top_at": "near k = (0.11, 0.48, −0.03)", "conduction_bottom_at": "zone-boundary point k = (1, 0, 0)", "least_direct_gap_eV": 2.53, "least_direct_gap_at": "zone-boundary point k = (1, 0, 0)", "band_gap_with_spin_orbit_eV": 1.93, "least_direct_gap_with_spin_orbit_eV": 2.07}, "ground_state": {"method": "r²SCAN+rVV10", "program": "dft", "energy_above_hull_meV_per_atom": 73, "band_gap_eV": 2.09, "band_gap_with_spin_orbit_eV": 1.66, "magnetic_order": "none"}, "notes_on_the_results": {"notes": ["The remaining notes are on the crystal's structure and ground state.", "The crystal's relaxation moved far from the starting structure."]}, "run_times": {"this_property": ["HSE06 single point with band energies (13 atoms, 24 k-points, bands at 1 k-point): 18 s on 32 vCPUs (Intel Xeon).", "HSE06 single point with band energies (13 atoms, 10 k-points, bands at 2 k-points): 21 s on 16 vCPUs (Intel Xeon).", "HSE06+SOC single point with band energies (13 atoms, 10 k-points, bands at 2 k-points): 65 s on 32 vCPUs (Intel Xeon).", "Together these used 50 vCPU-minutes."]}}